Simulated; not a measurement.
{"formula": "Mn2RuSn", "space_group": "I-4m2", "property": "phonon-limited electrical resistivity", "method": {"name": "Harmonic phonons and their coupling to each spin's electrons by linear response in PBEsol, without spin–orbit coupling, and then the Boltzmann equation with the spins held in the ground state's order, whose result our own script scales to the converged plasma energies", "program": "dft", "known_error": "It leaves out magnons and disorder of the spins, and in our tests it gave 0.24 to 0.79 times the measured resistivities of seven magnets that are ordered at 300 K, and Fe's current a polarisation of 21%, against 77% measured in a film (arXiv:2412.20531)."}, "notes": ["The mesh of phonons stands for a supercell 13 Å wide.", "The resistivity that is given without an axis is the inverse of the conductivity's mean over directions, any mean free path is a mean too, and each plasma energy a root mean square.", "Magnons and disorder of the spins are left out. They add to the resistivity and mix the two spins' currents, the more so the nearer the ordering temperature is, which isn't calculated here.", "A magnet's phonons are interpolated plainly, with no correction from the mesh for the Fermi surface, which can put λ a fifth or more off.", "These numbers are for spins that are held in order, which can itself make directions differ. If the real crystal orders only below 300 K, or not at all, then at 300 K its current isn't polarised, and any disordered moments may scatter more than the phonons do.", "It's in PBEsol since we don't run r²SCAN's linear response on magnets.", "The remaining notes are on the crystal's structure and ground state.", "r²SCAN can give a metal moments that are too large, or that the real one lacks, and can choose the wrong order.", "r²SCAN's large moments on Mn made several metals' volumes over 5% too large in our tests."], "caution": "Some of these results are doubtful; see the notes after them.", "structure": {"cell": {"a": 3.977, "c": 7.804}, "sites": [["Mn", "2a", 0, 0, 0], ["Mn", "2c", 0, 0.5, 0.25], ["Ru", "2b", 0, 0, 0.5], ["Sn", "2d", 0, 0.5, 0.75]], "relaxed_in": "r²SCAN", "starting_structure": "a calculated one from the Materials Project"}, "values": {"resistivity_300K_microohm_cm": 39, "resistivity_by_axis_300K_microohm_cm": {"a": 48, "c": 28}, "current_weighted_mean_free_path_300K_nm": 11, "size_of_the_currents_spin_polarisation_percent": 10, "largest_size_of_that_polarisation_along_any_direction_percent": 40, "carriers_by_spin": {"one": {"plasma_energy_eV": 2.9, "states_at_fermi_level_per_eV_per_atom": 0.54, "electron_phonon_coupling_lambda": 0.62, "transport_electron_phonon_coupling": 0.63}, "other": {"plasma_energy_eV": 1.4, "states_at_fermi_level_per_eV_per_atom": 0.1, "electron_phonon_coupling_lambda": 0.11, "transport_electron_phonon_coupling": 0.12}}}, "ground_state": {"method": "r²SCAN", "program": "dft", "energy_above_hull_meV_per_atom": 0, "magnetic_order": "ferrimagnetic"}, "notes_on_the_results": {"notes": ["The values aren't for the structure given, but for the one to which it relaxes again in PBEsol, where its volume is 6.9% smaller. The moments within its atoms' spheres are 21% below the ground state's, and its net moment is 0.03 μB per formula unit, against the ground state's 0.00.", "The current is shared between the spins by Ziman's formula, as if only phonons scattered, and no collision flipped a spin. Its polarisation is then 10% in size in the mean over directions, and up to 40% along the best one. It has no sign, since neither spin is clearly the majority.", "Any mean free path isn't scaled to the converged plasma energies, and its convergence wasn't checked. With an eighth of the points on the mesh for the Fermi surface, the resistivity differs by up to 9%. For any spin that carries much of the current, the full mesh's density of states is within 3% of the converged one. The phonons' own mesh wasn't refined. At q = (0, 0, 0.5), q = (0.25, 0.25, 0.5) and q = (0.5, 0, 0.5) in the reciprocal axes of the cell that is given, where a distortion would double the magnetic cell, the phonons are merely interpolated, so an instability there could be missed.", "The remaining notes are on the crystal's structure and ground state.", "The crystal's relaxation began in space group F-43m with 4 atoms in the primitive cell, and didn't keep that symmetry.", "Its opposed Mn moments are equal, as in an antiferromagnet, and it counts as ferrimagnetic only because no symmetry relates their sites.", "Against the structure on which the magnetic orders were first compared, the lowest one's relaxation strains the crystal by up to 21.2%."]}, "run_times": {"this_property": ["PBEsol single point, 2 runs (16 atoms, spin-polarised): 12 s (36 k-points) and 72 s (392 k-points) on 4 vCPUs (AMD EPYC).", "PBEsol relaxation (16 atoms, 150 k-points, spin-polarised, 5 steps): 17 s on 16 vCPUs (AMD EPYC).", "PBEsol DFPT electron–phonon coupling with its ground state and Boltzmann resistivity (16 atoms, 64 k-points, 8-point q-mesh, 1,728-point fine k- and q-mesh, spin-polarised): 26 min on 60 vCPUs (Intel Xeon).", "Together these used 26 vCPU-hours."]}}